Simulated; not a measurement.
{"material": "amorphous SiO₂/largely crystalline HfO₂ with an oxide layer of 50% Ho and 50% W", "family": "dipole layers between amorphous silica and largely crystalline hafnia", "design": {"dopant": "W", "codopant": "Ho", "share": 50}, "added_cations_1e14_per_cm2": {"Ho": 3.63, "W": 3.63}, "method": "Learned potentials made this structure. NEP89 quenched the two films, and PET-MAD relaxed them, and then, with every mass set to 25 u, melted the middle of the stack at 5000 K, held it at 3200 K for 4.5 ps, cooled it to 1400 K in 9 ps and then to 100 K, and relaxed it. r²SCAN in our DFT code at 500 eV (PAW, Γ point, dipole correction) then relaxed it for up to 12 steps, towards 0.12 eV/Å. Atoms tagged 0 stayed where the potentials put them, and those tagged 2 moved as one body. The undoped stacks' and crystalline oxides' values were calculated beforehand in our DFT code, with the same PAW files. A threshold shift is the vacuum step of a blank, which is the same stack with a layer of HfO₂, less this stack's. The learned potential is poor for open 4f shells, so it melted Y in place of Ho, and only the DFT relaxation tells the two apart. There Ho is trivalent, with its 4f electrons held in the core, so their levels are left out of the gap.", "check_against_measurements": "This method missed its check: for six elements, differences between mean shifts were 0.32 V off, where 0.25 was allowed and predicting no change gives 0.44. That supports a large change's direction, and not its size. The other quantities are unchecked. No measured shift was compared for Ho. No measured shift was compared for W.", "limits": "There is no silicon channel, gate metal or fixed charge, and the layer was put at the interface by hand. The potentials have no explicit long-range electrostatics. PET-MAD's energies favour large dipoles more than r²SCAN's do, so it probably exaggerates differences between layers. The slab's free faces can set its gap. The melt's height is fixed by an assumed volume for each oxide, which the added thickness mostly repeats.", "note": "This is one small glass. Its step scatters from glass to glass by 0.6 to 1.2 V, depending on the layer, so only the mean of many is a prediction. A state's shares are as our DFT code divides it among the atoms, and another division would give other shares.", "caution": "Some of these results are doubtful; see the notes after them.", "zero_of_the_shifts": "The blank only adds HfO₂ to HfO₂, which should shift nothing, yet its vacuum step lies 0.26 ± 0.05 V from that of the stack with no layer, for an unknown cause. So the zero of these shifts is unsure by about that much, and those from the blank were mostly more negative than the measured ones. This layer's mean shift is negative from the blank and positive from the stack with no layer, so the calculation doesn't show which way it moves a threshold.", "threshold_shift_of_all_cells_V": {"mean": -0.226, "standard_error": 0.082, "cells": 126, "mean_from_the_stack_with_no_layer": 0.037}, "r2SCAN": {"vacuum_step_hafnia_less_silica_eV": 0.213, "slab_gap_eV": 2.959, "highest_filled_state_shares": {"Si": 0.0, "O": 0.95, "Hf": 0.04, "W": 0.0, "Ho": 0.01}, "lowest_empty_state_shares": {"Si": 0.02, "O": 0.39, "Hf": 0.02, "W": 0.56, "Ho": 0.01}, "threshold_shift_V": -0.609, "largest_force_left_eV_per_angstrom": 0.247, "dopants": {"Ho": {"effective_coordination_number": 4.73, "oxygen_bond_angstrom": 2.23, "share_of_its_oxygens_on_Si": 0.38, "share_of_its_oxygens_on_Hf": 0.43}, "W": {"effective_coordination_number": 4.84, "oxygen_bond_angstrom": 1.852, "share_of_its_oxygens_on_Si": 0.24, "share_of_its_oxygens_on_Hf": 0.57}}, "Si_O_Si_bridges": 41, "oxygens_on_one_Si": 14, "O_O_bonds": 0}, "structure_from_the_learned_potentials": {"cell_angstrom": [10.5, 10.5, 31.0], "elements": "Si O O Si Si Si Si O O Si Si O Si O O O O O O Si O O Si O O O O Si O Si O Si O O O O O O Si O O O Si O Si O Si Si O Si O Si Si O O Si O O O O O O O Si O Si O O O O O O O O O O Hf O O O O O O Hf Hf O Hf Hf Hf Hf O Hf O O Hf Hf Hf O O O O O O Hf Hf O O O O O O O Hf O O Hf O O O O O Hf O Hf O O O O O O O Hf O Hf O Hf Hf O O O Hf O Hf Hf O O O W Ho O O W W O Ho O O O O O O O Ho W O O O O Ho O", "tags": "11100111110010101000110110011010100010101011100001110010100110110111010111121121121111111211121121112122112111212211122121112212122112112111221111111111111111111111111111", "positions_angstrom": [[0.66, 0.847, 12.314], [2.155, 4.124, 11.806], [4.309, 5.748, 12.68], [3.596, 3.694, 6.645], [5.059, 10.08, 8.465], [7.557, 3.115, 12.358], [3.263, 5.304, 11.51], [9.875, 10.329, 12.191], [0.399, 1.504, 13.814], [5.223, 0.301, 17.847], [6.963, 6.134, 8.232], [6.933, 4.547, 8.523], [9.682, 9.3, 10.946], [4.485, 0.013, 5.254], [6.704, 1.732, 12.462], [4.47, 0.942, 7.769], [0.618, 2.11, 11.243], [0.477, 1.61, 7.912], [4.698, 9.013, 7.317], [1.615, 8.083, 7.104], [2.342, 3.467, 18.334], [10.416, 6.094, 9.327], [4.222, 6.594, 6.598], [10.393, 5.634, 11.851], [7.936, 3.508, 10.835], [10.227, 4.294, 7.254], [6.672, 10.283, 8.631], [6.925, 7.609, 11.002], [3.335, 8.342, 13.21], [5.058, 1.201, 6.251], [7.281, 8.615, 14.463], [3.952, 9.093, 5.853], [9.884, 10.289, 9.683], [4.401, 7.62, 5.317], [2.312, 8.982, 5.894], [0.42, 6.954, 7.031], [7.824, 5.454, 16.192], [8.428, 6.353, 7.53], [4.33, 3.261, 9.654], [5.656, 6.439, 7.34], [2.298, 6.532, 10.913], [4.059, 3.789, 8.192], [1.758, 3.041, 10.594], [3.169, 2.301, 10.263], [7.194, 3.228, 9.427], [4.502, 2.638, 5.801], [7.608, 0.792, 7.732], [0.862, 3.185, 7.729], [8.03, 2.126, 8.604], [5.958, 5.59, 12.903], [1.425, 8.965, 15.372], [0.552, 6.526, 10.75], [9.959, 5.845, 7.77], [2.048, 3.235, 6.629], [0.437, 8.193, 10.899], [10.395, 0.1, 8.166], [6.8, 7.182, 9.454], [1.39, 3.783, 9.156], [3.802, 5.15, 5.996], [4.256, 9.727, 9.778], [8.298, 8.496, 11.101], [8.996, 0.065, 7.303], [8.909, 3.074, 13.249], [6.131, 1.276, 13.916], [0.916, 9.347, 7.905], [4.035, 2.23, 15.936], [5.76, 2.573, 9.809], [6.974, 6.174, 11.776], [6.688, 1.162, 6.416], [4.302, 4.691, 10.449], [2.917, 7.122, 7.512], [6.455, 4.093, 13.05], [3.688, 10.41, 21.726], [2.749, 1.311, 15.8], [8.894, 10.019, 21.072], [6.795, 0.266, 25.746], [0.519, 7.262, 19.24], [1.999, 0.056, 12.066], [8.725, 6.043, 24.105], [0.214, 5.751, 20.672], [8.368, 0.95, 18.833], [9.989, 4.002, 23.364], [6.435, 3.85, 18.745], [10.482, 0.516, 19.781], [5.413, 8.527, 13.796], [6.792, 6.285, 20.075], [2.854, 9.196, 20.383], [8.079, 7.796, 20.264], [0.273, 2.374, 22.451], [5.322, 5.843, 24.615], [9.174, 7.525, 21.958], [5.607, 2.351, 22.837], [6.151, 7.026, 17.426], [3.635, 9.434, 24.573], [6.847, 10.475, 20.836], [10.438, 5.939, 22.728], [7.661, 7.621, 23.399], [4.235, 2.668, 21.427], [3.882, 5.538, 18.118], [2.2, 8.032, 18.503], [6.707, 4.844, 25.589], [3.731, 3.817, 16.108], [0.427, 7.544, 23.869], [5.555, 9.885, 24.555], [5.055, 6.817, 21.174], [6.619, 8.48, 21.669], [7.469, 2.709, 23.656], [6.166, 6.194, 22.82], [0.316, 1.985, 18.505], [3.524, 7.736, 22.151], [2.047, 2.506, 23.49], [0.998, 8.447, 20.916], [2.799, 0.578, 23.318], [6.12, 7.913, 24.726], [0.984, 5.522, 18.178], [8.341, 9.812, 17.51], [3.989, 5.171, 20.888], [6.44, 0.298, 22.938], [4.681, 4.13, 23.592], [9.012, 6.895, 18.759], [3.568, 6.574, 25.117], [2.996, 4.11, 22.388], [4.476, 8.064, 19.678], [4.238, 7.536, 17.641], [8.604, 9.3, 24.017], [9.948, 0.834, 23.461], [9.679, 0.398, 16.136], [8.96, 2.43, 25.695], [4.282, 8.088, 15.474], [1.896, 5.669, 23.083], [4.515, 1.32, 24.142], [0.472, 3.826, 19.372], [8.996, 4.255, 18.8], [8.237, 0.958, 24.576], [1.996, 0.129, 19.276], [10.281, 9.383, 22.682], [8.361, 4.085, 24.79], [9.644, 2.525, 20.73], [0.938, 0.567, 21.593], [6.878, 2.047, 21.104], [2.518, 7.702, 23.873], [1.514, 9.633, 23.621], [7.956, 2.709, 19.543], [7.414, 5.582, 18.181], [6.522, 10.429, 16.957], [9.195, 6.508, 14.151], [2.642, 6.62, 16.321], [2.399, 4.812, 17.009], [2.94, 8.926, 11.148], [7.283, 9.168, 19.149], [5.163, 2.239, 14.765], [9.356, 1.672, 14.884], [7.937, 7.027, 15.242], [8.754, 8.082, 16.447], [1.807, 10.424, 17.139], [9.545, 3.108, 15.781], [5.313, 10.439, 13.732], [4.027, 9.74, 17.546], [6.173, 6.45, 14.257], [5.666, 8.314, 11.75], [1.537, 3.447, 21.083], [4.723, 1.833, 17.405], [0.026, 4.758, 13.775], [2.486, 7.715, 14.753], [1.56, 6.462, 13.916], [10.164, 9.361, 18.548], [1.26, 4.484, 15.667], [7.58, 1.215, 14.729], [4.34, 3.492, 19.337], [5.464, 0.525, 19.434]]}, "structure_after_r2SCAN": {"cell_angstrom": [10.5, 10.5, 31.0], "elements": "Si O O Si Si Si Si O O Si Si O Si O O O O O O Si O O Si O O O O Si O Si O Si O O O O O O Si O O O Si O Si O Si Si O Si O Si Si O O Si O O O O O O O Si O Si O O O O O O O O O O Hf O O O O O O Hf Hf O Hf Hf Hf Hf O Hf O O Hf Hf Hf O O O O O O Hf Hf O O O O O O O Hf O O Hf O O O O O Hf O Hf O O O O O O O Hf O Hf O Hf Hf O O O Hf O Hf Hf O O O W Ho O O W W O Ho O O O O O O O Ho W O O O O Ho O", "tags": "11100111110010101000110110011010100010101011100001110010100110110111010111121121121111111211121121112122112111212211122121112212122112112111221111111111111111111111111111", "positions_angstrom": [[0.711, 0.855, 12.255], [2.207, 4.14, 11.756], [4.326, 5.784, 12.658], [3.596, 3.694, 6.645], [5.059, 10.08, 8.465], [7.684, 3.309, 12.376], [3.306, 5.314, 11.481], [9.925, 10.335, 12.181], [0.511, 1.528, 13.752], [5.432, 0.567, 17.869], [6.963, 6.134, 8.232], [6.933, 4.547, 8.523], [9.713, 9.311, 10.939], [4.485, 0.013, 5.254], [6.868, 1.909, 12.465], [4.47, 0.942, 7.769], [0.64, 2.1, 11.179], [0.477, 1.61, 7.912], [4.698, 9.013, 7.317], [1.615, 8.083, 7.104], [2.63, 3.68, 18.297], [10.412, 6.074, 9.355], [4.222, 6.594, 6.598], [10.473, 5.733, 11.987], [7.994, 3.625, 10.813], [10.227, 4.294, 7.254], [6.672, 10.283, 8.631], [6.927, 7.677, 10.976], [3.348, 8.473, 13.26], [5.058, 1.201, 6.251], [7.126, 8.877, 14.789], [3.952, 9.093, 5.853], [9.901, 10.308, 9.68], [4.401, 7.62, 5.317], [2.312, 8.982, 5.894], [0.42, 6.954, 7.031], [8.11, 5.556, 16.235], [8.428, 6.353, 7.53], [4.362, 3.273, 9.655], [5.656, 6.439, 7.34], [2.322, 6.544, 10.897], [4.059, 3.789, 8.192], [1.79, 3.05, 10.585], [3.201, 2.311, 10.247], [7.222, 3.245, 9.444], [4.502, 2.638, 5.801], [7.608, 0.792, 7.732], [0.862, 3.185, 7.729], [8.03, 2.126, 8.604], [5.983, 5.726, 12.938], [1.62, 9.422, 15.55], [0.568, 6.53, 10.78], [9.959, 5.845, 7.77], [2.048, 3.235, 6.629], [0.463, 8.204, 10.869], [10.395, 0.1, 8.166], [6.799, 7.209, 9.433], [1.39, 3.783, 9.156], [3.802, 5.15, 5.996], [4.25, 9.707, 9.765], [8.316, 8.536, 11.068], [8.996, 0.065, 7.303], [9.043, 3.278, 13.264], [6.318, 1.423, 13.915], [0.916, 9.347, 7.905], [4.273, 2.52, 15.936], [5.792, 2.585, 9.823], [6.97, 6.264, 11.763], [6.688, 1.162, 6.416], [4.355, 4.717, 10.421], [2.917, 7.122, 7.512], [6.593, 4.266, 13.116], [3.972, 10.577, 21.718], [2.937, 1.692, 15.75], [9.128, 10.171, 21.077], [7.056, 0.424, 25.738], [0.784, 7.41, 19.282], [2.037, 0.056, 11.98], [8.986, 6.2, 24.098], [0.489, 5.885, 20.672], [8.668, 1.14, 18.849], [10.25, 4.16, 23.357], [6.704, 4.012, 18.795], [10.732, 0.629, 19.819], [5.428, 8.704, 13.794], [7.009, 6.52, 19.97], [3.125, 9.34, 20.38], [8.338, 8.004, 20.227], [0.545, 2.533, 22.456], [5.584, 6.0, 24.608], [9.416, 7.658, 21.937], [5.865, 2.521, 22.844], [6.462, 7.23, 17.142], [3.896, 9.591, 24.566], [7.072, 10.641, 20.847], [10.691, 6.096, 22.736], [7.922, 7.778, 23.392], [4.52, 2.851, 21.41], [4.17, 5.79, 18.072], [2.545, 8.065, 18.671], [6.968, 5.001, 25.582], [4.004, 4.117, 16.072], [0.688, 7.701, 23.862], [5.816, 10.042, 24.548], [5.332, 7.002, 21.155], [6.882, 8.636, 21.659], [7.73, 2.866, 23.648], [6.412, 6.356, 22.795], [0.663, 2.069, 18.446], [3.777, 7.901, 22.122], [2.308, 2.663, 23.483], [1.217, 8.644, 20.932], [3.06, 0.735, 23.31], [6.382, 8.071, 24.718], [1.227, 5.674, 18.188], [8.565, 10.052, 17.501], [4.258, 5.354, 20.874], [6.701, 0.456, 22.931], [4.942, 4.287, 23.585], [9.271, 7.02, 18.777], [3.829, 6.732, 25.11], [3.266, 4.28, 22.377], [4.828, 8.298, 19.657], [4.464, 7.808, 17.637], [8.864, 9.457, 24.009], [10.208, 0.992, 23.453], [9.891, 0.675, 16.169], [9.221, 2.587, 25.687], [4.348, 8.409, 15.512], [2.157, 5.826, 23.075], [4.776, 1.478, 24.134], [0.774, 3.956, 19.359], [9.279, 4.375, 18.793], [8.498, 1.116, 24.568], [2.212, 0.225, 19.28], [10.543, 9.532, 22.698], [8.622, 4.243, 24.783], [9.958, 2.671, 20.686], [1.215, 0.742, 21.604], [7.176, 2.204, 21.151], [2.779, 7.859, 23.866], [1.775, 9.79, 23.614], [8.21, 2.856, 19.585], [7.762, 5.674, 18.194], [6.753, 10.737, 16.996], [8.915, 6.802, 14.173], [2.788, 6.92, 16.378], [2.658, 5.074, 16.99], [2.969, 8.896, 11.154], [7.513, 9.368, 19.125], [5.417, 2.412, 14.804], [9.544, 1.874, 14.838], [7.817, 7.301, 15.496], [8.946, 8.294, 16.478], [1.918, 11.017, 17.163], [9.834, 3.341, 15.686], [5.45, 10.63, 13.656], [4.234, 10.002, 17.6], [6.124, 6.659, 14.242], [5.69, 8.41, 11.736], [1.831, 3.593, 21.06], [4.89, 2.09, 17.427], [-0.146, 5.197, 14.055], [2.499, 8.07, 14.878], [1.308, 6.962, 14.188], [10.356, 9.496, 18.583], [1.504, 4.785, 15.656], [7.788, 1.341, 14.703], [4.607, 3.705, 19.35], [5.737, 0.807, 19.444]]}, "notes_on_the_results": {"known_limit": "Where our DFT code holds a lanthanide's 4f shell in the core, it uses pslibrary's PAW files with an added f projector. That projector was set by agreement with VASP, so a repeat in VASP isn't wholly independent. "}, "run_times": ["melt and quench of 2 cells with the learned potential PET-MAD, 64 runs (170 atoms): 2,266 to 6,085 s each on 4 vCPUs (AMD EPYC, Intel Xeon).", "r²SCAN relaxation in our DFT code, 127 runs (170 atoms): 151 to 2,371 s each on 16 vCPUs (AMD EPYC, Intel Xeon).", "HSE06 single point in our DFT code, 4 runs (170 atoms): 523 to 592 s each on 16 vCPUs (AMD EPYC)."]}